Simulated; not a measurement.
{"formula": "Ag2GaAlSe4", "space_group": "I-4", "property": "point defect", "of": {"defect": "interstitial H"}, "method": {"name": "r²SCAN+rVV10 supercell at one k-point, searched from several starting structures in PBEsol, corrected for its size, and set against HSE06's band edges", "program": "VASP 6.6.1, with our DFT code for the band edges and the permittivity, and pydefect 0.10.1 for the correction", "known_error": "Hydrogen's levels were 0.07 eV from measured ones on average in eight semiconductors; formation energies were 0.5 eV off for Schottky and Frenkel pairs, nearly all in halides, and a like calculation of neutral oxygen vacancies was 0.8 eV off."}, "notes": ["Charges from +1 to −1 were calculated, in a supercell of 48 atoms whose images lie 10.9 Å apart. There, at one mean-value k-point, away from Γ, VASP relaxed eleven defect structures with PBEsol, and then, with r²SCAN+rVV10, the best at each charge that the defect held. A relaxation stops, often at its first step in the second functional, once it is predicted to gain under 4 meV more in the first or 8 meV in the second, and that gain is counted. One that runs out of steps may have up to 50 meV left. The size correction (after Kumagai and Oba) uses a static permittivity of 9.2 to 9.4 by axis.", "H₂ is taken as no richer than at 1000 K and 1 bar, and all else is at 0 K.", "Only its likeliest places were calculated, so a lower one may have been missed. Only the nearest neighbours are listed, so longer bonds may be left out.", "The remaining notes are on the crystal's structure and ground state.", "r²SCAN+rVV10 puts Cu's and Ag's filled d levels too high, so such a compound's gap is typically 0.6 to 1.1 eV too narrow, and can close."], "values": {"host_band_gap_eV": 1.88, "stable_charges": [1, -1], "transition_levels": [{"charges": "+1/-1", "above_valence_band_eV": 1.29, "below_conduction_band_eV": 0.59}], "formation_energy_with_fermi_level_at_valence_band_top_eV": {"+1": 0.72, "-1": 3.31}, "formation_energy_with_fermi_level_in_mid_gap_eV": 1.66, "growth_for_these_energies": {"favours_the_defect": "most", "chemical_potentials_from_elements_at_0_K_eV": {"H": -0.71}, "in_equilibrium_with": ["H₂ gas at 1000 K and 1 bar"]}}, "structure": {"cell": {"a": 5.985, "c": 10.886}, "sites": [["Ag", "2a", 0, 0, 0], ["Ag", "2c", 0, 0.5, 0.25], ["Ga", "2b", 0, 0, 0.5], ["Al", "2d", 0, 0.5, 0.75], ["Se", "8g", 0.2163, 0.2509, 0.6259]], "relaxed_in": "r²SCAN+rVV10", "starting_structure": "a calculated one from the Open Quantum Materials Database"}, "ground_state": {"method": "r²SCAN+rVV10", "program": "our DFT code", "energy_above_hull_meV_per_atom": 1, "magnetic_order": "none"}, "notes_on_the_results": {"notes": ["Aligned by the mean electrostatic potential, HSE06's valence-band top lies 0.38 eV below r²SCAN+rVV10's, and its conduction-band bottom 0.23 eV above r²SCAN+rVV10's, whose gap is 1.27 eV with the supercell's settings. Unless it is said below, a deep level stays put while those edges move, so its depth changes by that edge's shift.", "The level (+1/−1) takes more than one electron at once (negative U), and there the charge 0 lies 0.56 eV higher by a hydrogen-like estimate.", "At a charge of +1, it has 1 Se at 1.53 Å, and one Ag atom has moved 0.7 Å away from it. At a charge of −1, it has 1 Al at 1.76 Å and 1 Ga at 1.83 Å."]}, "run_times": {"this_property": ["Our DFT code, r²SCAN single point, 2 runs (8 atoms): 8 s (4×4×4 k-mesh) and 15 s (200 k-points) on 4 vCPUs (AMD EPYC).", "Our DFT code, r²SCAN single point with band energies, 3 runs (8 atoms): from 9 s (4×4×4 k-mesh, bands at 3 k-points) to 21 s (4×4×4 k-mesh, bands at 62 k-points) on 4 vCPUs (AMD EPYC), summing to 40 s.", "Our DFT code, HSE06 single point with band energies (8 atoms, 75 k-points, bands at 2 k-points): 57 s on 16 vCPUs (AMD EPYC).", "Our DFT code, r²SCAN DFPT Γ-point phonons, permittivity and Born charges with their ground state (8 atoms, 128 k-points, further k-points of its own for the field's response): 78 s on 16 vCPUs (AMD EPYC).", "pydefect, finite-size charge corrections, 11 runs: 2 s each on 4 vCPUs, summing to 22 s.", "Its runs, timed or not, include those on the perfect crystal, and any on an element, but not those behind its hull of competing phases."]}}